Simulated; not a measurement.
{"formula": "Ba2Y3Si2O8F5", "space_group": "Pba2", "property": "piezoelectric response", "method": {"name": "r²SCAN, from the Berry phases and stresses of strained cells, the Born charges and the vibrations at Γ, at 0 K", "program": "dft", "known_error": "In our tests of r²SCAN on three crystals like wurtzite, d₃₃ was 2 to 20% from the measured one, and a soft crystal's coefficients, or those whose electrons' and atoms' parts largely cancel, can be much further off."}, "notes": ["The coefficients are the independent ones of one domain, in Voigt's notation, with x along a and y in the plane of a and b. e is for a held strain, and d for a free crystal.", "The remaining notes are on the crystal's structure and ground state.", "The gap in r²SCAN is typically 20 to 30% too narrow, by our tests."], "values": {"largest_longitudinal_e_C_per_m2": 0.61, "largest_longitudinal_d_pC_per_N": 8.7, "largest_shear_d_pC_per_N": 9.5, "size_of_hydrostatic_d_pC_per_N": 3.2, "largest_longitudinal_g_mV_m_per_N": 99.2, "largest_thickness_coupling_k2_percent": 3.8, "largest_shear_thickness_coupling_k2_percent": 3.9, "largest_clamped_film_e31f_C_per_m2": 0.68, "largest_harvesting_figure_GPa": 5.5, "e_C_per_m2": {"e15": 0.26, "e24": 0.16, "e31": 0.07, "e32": -0.3, "e33": 0.61}, "d_pC_per_N": {"d15": 6.0, "d24": 3.5, "d31": -1.0, "d32": -4.5, "d33": 8.7}, "elastic_constants_GPa": {"C11": 172, "C12": 74.6, "C13": 66.2, "C22": 190, "C23": 72.9, "C33": 116, "C44": 46.7, "C55": 43.0, "C66": 54.1}}, "structure": {"cell": {"a": 8.874, "b": 12.647, "c": 5.095}, "sites": [["Ba", "4c", 0.1414, 0.2945, 0], ["Y", "2a", 0, 0, 0.0042], ["Y", "4c", 0.1781, 0.5609, 0.444], ["Si", "4c", 0.0766, 0.8429, 0.4386], ["O", "4c", 0.0825, 0.8581, 0.7536], ["O", "4c", 0.0885, 0.1264, 0.3176], ["O", "4c", 0.1222, 0.7259, 0.3339], ["O", "4c", 0.1873, 0.9259, 0.2804], ["F", "2b", 0, 0.5, 0.1551], ["F", "4c", 0.0622, 0.4102, 0.6093], ["F", "4c", 0.2273, 0.0779, 0.8436]], "relaxed_in": "r²SCAN", "starting_structure": "a measured one from the Crystallography Open Database"}, "ground_state": {"method": "r²SCAN", "program": "dft", "energy_above_hull_meV_per_atom": 3, "magnetic_order": "none"}, "notes_on_the_results": {"notes": ["The longitudinal e is largest in size along c, at +0.61 C/m². Of that, −0.19 comes from the electrons with the atoms held, and +0.80 from the atoms' shifts.", "A plate's most nearly longitudinal thickness vibration has a coupling k² of up to 3.8%, with the plate's normal along c. Along it, the static permittivity with the cell held is 9.1, and the stiffness against stretching is 116 GPa. A shear thickness vibration's k² is up to 3.9%, with the normal along (x, y, z) = (0.00, 0.56, 0.83). Its motion is along (x, y, z) = (0.00, 0.72, −0.69), with an e of 0.37 C/m² in size and a stiffness at zero field of 37.5 GPa. The static permittivity along that normal is 10.1.", "In a film that its substrate holds in the plane, the transverse coefficient e₃₁,f, which is the charge on its faces for a stretch in the plane, is up to 0.68 C/m² in size, with the film's normal along c. With that normal, e₃₁,f is −0.68 C/m² for a stretch along (x, y, z) = (0.00, 1.00, 0.00), against −0.28 for one across that. Of the −0.68, +0.25 comes from the electrons with the atoms held, and −0.93 from the atoms' shifts, to which the vibration at 227 cm⁻¹ (46% O, 25% Y, 17% F and 11% Si, by kinetic energy) gives −0.49. The harvesting figure e₃₁,f²/ε is up to 5.5 GPa, with the normal along c, where the film's relative permittivity is 9.5.", "In size, the largest longitudinal d is 8.7 pC/N, along c. The largest voltage coefficient g of a plate with electrodes on its faces, which is d over the free crystal's permittivity, both along its normal, is 99.2 mV m/N, along c. The largest shear coefficient of any cut is 9.5 pC/N in size, with the field along (x, y, z) = (0.00, 0.63, 0.78), and the shear in a plane that contains the field. The hydrostatic coefficient, which is the polarisation that an equal pressure on all sides gives, is 3.2 pC/N in size. For a field along the polar axis, in whichever sense gives the larger result, the least of the three principal strain coefficients is −4.5 pC/N."]}, "run_times": {"this_property": ["r²SCAN DFPT Γ-point phonons, permittivity and Born charges with their ground state (40 atoms, 24 k-points, further k-points of its own for the field's response): 5.1 min on 16 vCPUs (AMD EPYC).", "r²SCAN single point with Berry-phase polarisation (40 atoms, 30 k-points): 3.1 min on 4 vCPUs (AMD EPYC).", "r²SCAN single point with Berry-phase polarisation, 6 runs (40 atoms, 30 k-points): 75 to 92 s each on 16 vCPUs (AMD EPYC), summing to 8.4 min.", "Together these used 3.8 vCPU-hours."]}}